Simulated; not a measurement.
{"formula": "ZnFeF5·2H2O", "space_group": "Imma", "property": "electronic permittivity and Born charges", "method": {"name": "HSE06 perturbation theory, with the ions held, on the structure from r²SCAN+U (U = 2.5 eV on Fe), in its magnetic order and averaged over that order's domains", "program": "dft", "known_error": "In our tests of HSE06 on 15 magnetic insulators, beside four in which it gave no value or didn't finish, the electronic permittivity was typically 6% from the measured one, and no crystal's mean error was much over 10%, except in two compounds of Eu, whose values were 20 and 51% too high, but no tested crystal was molecular or hydrogen-bonded."}, "notes": ["The indices and the reflectance, at normal incidence, hold well below the gap and above the vibrations, and the polarisability is by Clausius and Mossotti's relation. A single permittivity is a mean over directions, and the single index and the reflectance follow from the mean electronic permittivity. The principal indices are listed lowest first, and the birefringence is their spread.", "Tensors have x along a and y in the plane of a and b, and a Born tensor is that of the atom at its site's listed position, with a row for each direction of the field. An element's sites are numbered in the structure's order.", "The structure's stability wasn't tested in HSE06.", "The remaining notes are on the crystal's structure and ground state.", "A measured crystal that otherwise matches it is reported with a distortion to a lower symmetry, which the calculated one lacks.", "In our tests on five chlorides and bromides, the gap in r²SCAN with a U was up to 1.5 eV too narrow. We have tested no fluoride, whose gap may be several eV too narrow.", "r²SCAN+U can choose the wrong magnetic order, or give one to a crystal that really has none."], "structure": {"cell": {"a": 7.489, "b": 10.811, "c": 6.45}, "sites": [["Zn", "4a", 0, 0, 0], ["Fe", "4c", 0.25, 0.25, 0.25], ["O", "8h", 0, 0.0565, 0.7012], ["H", "16j", 0.1044, 0.0836, 0.6239], ["F", "4e", 0, 0.25, 0.3334], ["F", "16j", 0.2058, 0.1233, 0.0451]], "relaxed_in": "r²SCAN+U (U = 2.5 eV on Fe)", "starting_structure": "a measured one from the Crystallography Open Database"}, "values": {"electronic_permittivity": 2.28, "refractive_index": 1.51, "principal_refractive_indices": [1.499, 1.499, 1.528], "birefringence": 0.03, "reflectance_below_the_gap": 0.041, "electronic_polarisability_Å3_per_formula_unit": 9.3, "electronic_permittivity_tensor": [[2.34, 0, 0], [0, 2.25, 0], [0, 0, 2.25]], "born_charges_e": [{"site": "Zn", "mean": 2.36, "tensor": [[2.39, 0, 0], [0, 2.39, 0], [0, 0.22, 2.32]]}, {"site": "Fe", "mean": 3.52, "tensor": [[3.69, 0, -0.05], [0, 3.66, 0], [0.16, 0, 3.23]]}, {"site": "O", "mean": -0.98, "tensor": [[-1.02, 0, 0], [0, -0.78, 0.07], [0, 0.11, -1.15]]}, {"site": "H", "mean": 0.54, "tensor": [[0.68, 0.09, -0.19], [0.14, 0.42, -0.05], [-0.3, -0.05, 0.53]]}, {"site": "F1", "mean": -1.24, "tensor": [[-2.32, 0, 0], [0, -0.7, 0], [0, 0, -0.7]]}, {"site": "F2", "mean": -1.21, "tensor": [[-1.11, -0.26, -0.03], [-0.27, -1.37, -0.54], [-0.07, -0.56, -1.16]]}]}, "ground_state": {"method": "r²SCAN+U", "program": "dft", "energy_above_hull_meV_per_atom": 0, "magnetic_order": "antiferromagnetic"}, "notes_on_the_results": {"notes": ["The remaining notes are on the crystal's structure and ground state.", "The crystal's relaxation began in space group Imm2 with 26 atoms in the primitive cell, and ended within 0.03 Å of the higher symmetry of space group Imma."]}, "run_times": {"this_property": ["HSE06 single point (26 atoms, 16 k-points, spin-polarised): 32 s on 16 vCPUs (AMD EPYC).", "HSE06 DFPT permittivity and Born charges with their ground state (26 atoms, 16 k-points, further k-points of its own for the field's response, spin-polarised): 3.5 min on 32 vCPUs (AMD EPYC).", "Together these used 2.0 vCPU-hours."]}}